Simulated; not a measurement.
{"formula": "LaAu4In", "space_group": "F-43m", "property": "optical response and colour of a metal", "method": {"name": "r²SCAN", "program": "dft", "known_error": "In our tests on 21 metals, its reflectance near 633 nm missed the measured one by 4 percentage points in the median, but by 19 to 28 in copper, TiN and AuAl₂, and in an earlier test by 38 in VN."}, "notes": ["The spectrum is that of independent particles, without local fields or spin–orbit coupling. The free electrons' damping isn't calculated, but taken as 0.1 eV. The transitions between bands are smeared by 0.1 eV, and their lifetimes, which would smooth peaks and dips, are left out.", "A reflectance is a flat surface's at normal incidence, and the colour is that of its mirror reflection in daylight. They and ε are means over polarisations. The film is free-standing and has that mean ε, and the sunlight is AM1.5G. The sphere is far smaller than the wavelength, and a value for a range is a mean over photon energy.", "r²SCAN puts the filled d bands of Au too high, so any transitions from them begin too low, in a true metal by some tenths of an eV. r²SCAN misplaces the f levels of La, so the transitions from or to them are unreliable.", "The lowest plasmon is taken as the first energy at which ε₁ rises through zero with an ε₂ under 2, or under 5 if that zero is sharp. The strongest peak of energy loss can lie far higher. Over 8 eV ε₁ often grazes zero, so the plasmon can be many eV wide, and another zero could have counted. Its energy hasn't been tested against measurement."], "structure": {"cell": {"a": 7.989}, "sites": [["La", "4a", 0, 0, 0], ["Au", "16e", 0.6245, 0.6245, 0.6245], ["In", "4c", 0.25, 0.25, 0.25]], "relaxed_in": "r²SCAN", "starting_structure": "a calculated one from the Alexandria database"}, "values": {"unscreened_plasma_energy_of_free_electrons_eV": 1.58, "lowest_plasmon_eV": 9.66, "interband_onset_eV": null, "reflectance_percent": {"450 nm": 58, "550 nm": 58, "633 nm": 66, "650 nm": 67}, "permittivity_at_633_nm": {"ε1": -11, "ε2": 20}, "interband_ε2": {"0.5 eV": 9.7, "0.75 eV": 117, "1 eV": 75, "1.25 eV": 53, "1.5 eV": 53, "2 eV": 19, "3 eV": 12, "5 eV": 5.3}, "plasmonic_quality_−ε1/ε2_at_633_nm": 0.54, "colour_CIELAB": {"L*": 82, "a*": 3, "b*": 1, "C*": 3}, "sunlight_absorbed_by_an_opaque_piece_percent": 33, "daylight_through_a_10_nm_film_percent": 23, "absorption_of_a_small_sphere_in_water_um2_per_um3": {"400 to 700 nm": 16, "700 to 1350 nm": 2.7}, "mean_interband_ε2_from_800_to_2500_nm": 68}, "ground_state": {"method": "r²SCAN", "program": "dft", "energy_above_hull_meV_per_atom": 106, "magnetic_order": "none"}, "notes_on_the_results": {"notes": ["The mean ε₁ first rises through zero at 0.16 eV, but with an ε₂ of 55 that is too damped to count as a plasmon. The lowest zero that is sharp, or has little loss, is the plasmon at 9.66 eV.", "Up to 8 eV, the mean ε₂ of the transitions between bands has local peaks of 124 at 0.8 eV and 7.2 at 5.9 eV. It is already over 1 at 0.3 eV, the lowest energy that is looked at, so no onset is given. A clear window, in which it stays under 1 just above the plasmon, is looked for only where the plasmon lies under 5 eV.", "Between 0.5 and 5 eV, a small sphere of it in water absorbs with its most prominent peak at 4.80 eV, where its cross-section for each volume is 77 μm² per μm³ and ε is −0.89 + 5.4i. The sphere's plasmon needs ε₁ near −3.5 and a small ε₂."]}, "run_times": {"this_property": ["r²SCAN single point with independent-particle optics (6 atoms, 8×8×8 k-mesh, 100 bands, k·p interpolation between the k-points): 42 s on 4 vCPUs (AMD EPYC)."]}}